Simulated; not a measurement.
{"material": "amorphous Sc₀.₆Y₀.₄O₁.₅ on 4H-SiC", "family": "amorphous insulators on GaN and silicon carbide", "design": {"channel": "4H-SiC", "host": "Sc", "guest": "Y", "share": 0.4, "nitrogen": 0}, "what": "one periodic stack of amorphous Sc₀.₆Y₀.₄O₁.₅ and 4H-SiC(0001), with two interfaces", "formula": "Sc24Y16C120H24O72Si120", "method": "Quenched from the melt with the learned potential PET-MAD, and partly relaxed in r²SCAN with the channel's inner planes held. The barriers use this stack's line-up, HSE06 edges for the channel, and dielectric-dependent PBE0 edges for the vibrating glass. The channel is two mirrored halves, whose backs are capped with hydrogen and face each other across a gap.", "check_against_measurements": {"summary": "Barriers for holes were compared with 18 photoemission values from three groups, mostly of simple oxides on GaN. A change of insulator within one group's values was 0.63 eV off, against 1.03 eV for predicting no change, but among the metal oxides alone it was hardly better than predicting no change. Barriers for electrons failed the same check (1.6 eV off, no better than no change), and oxynitrides, the interface's own dipole and the other properties are unchecked.", "properties": {"barrier for holes": {"bar": "missed, with an error in a change of 0.63 eV, where 0.5 was allowed and predicting no change gives 1.03", "least_change_taken_as_resolved": "0.65 eV"}}, "failed": {"barrier for electrons": "an error in a change of 1.63 eV, against a bar of 0.50 and 1.60 for predicting no change"}}, "known_limit": "Against 12 measured cases on GaN and SiC, ten of this method's conduction edges were within about 0.8 eV, as often high as low. MgO's was about 3 eV too low, and that of an oxide of Al and Ti 1.5 eV too high. So a change in the barrier for electrons between insulators was no better than predicting none.", "caveats": ["By our own rule, a cell is partly crystallised if its cations' strongest Bragg peak is over half a perfect crystal's. Glassy ones have 0.15 to 0.4 of it, and some lie between.", "The hybrid's gaps of these glasses can miss those of real films by about 2 eV either way. Silica's is 9.9 eV against a measured 8.9 (Afanas'ev and Stesmans, 2000), and MgO's barriers on GaN are 2.3 eV for holes and 0.1 for electrons, against a measured 1.2 and 2.8 (Supardan and colleagues, 2019)."], "quench_ps": 13.8, "partly_crystallised": false, "strongest_bragg_peak_of_the_cations": 0.329, "barriers_ev": {"electrons": 0.188, "holes": 2.485}, "r2scan_gap_at_one_k_point_ev": 2.768, "largest_force_left_ev_angstrom": 0.075, "structure_from_learned_potential": {"lattice_angstrom": [[9.228, 5.328, 0.0], [-9.228, 5.328, 0.0], [0.0, 0.0, 44.243]], "sites_fractional": [["Si", 0.9986, 0.4986, 0.6183], ["Si", 0.1634, 0.8305, 0.6191], ["Si", 0.9992, 0.9977, 0.6227], ["Si", 0.168, 0.3296, 0.6197], ["Si", 0.3276, 0.6629, 0.6192], ["Si", 0.3347, 0.1627, 0.6196], ["Si", 0.5001, 0.4975, 0.6204], ["Si", 0.6652, 0.8298, 0.6205], ["Si", 0.4941, 0.992, 0.6181], ["Si", 0.6681, 0.3266, 0.6194], ["Si", 0.8304, 0.6664, 0.6216], ["Si", 0.8312, 0.1617, 0.6188], ["C", 0.1639, 0.6652, 0.6045], ["C", 0.3304, 0.9963, 0.6047], ["C", 0.1662, 0.1621, 0.6063], ["C", 0.333, 0.4971, 0.6058], ["C", 0.4985, 0.8282, 0.6051], ["C", 0.5008, 0.3307, 0.606], ["C", 0.6651, 0.6642, 0.606], ["C", 0.8334, 0.9961, 0.6064], ["C", 0.6643, 0.1601, 0.6047], ["C", 0.831, 0.4989, 0.6059], ["C", 0.997, 0.8321, 0.6064], ["C", 0.9997, 0.3302, 0.6056], ["Si", 0.1662, 0.6666, 0.5622], ["Si", 0.3326, 0.9995, 0.5623], ["Si", 0.1662, 0.1653, 0.5631], ["Si", 0.3334, 0.4995, 0.5628], ["Si", 0.5, 0.8323, 0.5625], ["Si", 0.5001, 0.3332, 0.5629], ["Si", 0.6664, 0.6663, 0.563], ["Si", 0.8336, 0.999, 0.5631], ["Si", 0.6663, 0.1656, 0.5623], ["Si", 0.8327, 0.5004, 0.5629], ["Si", 0.9991, 0.8334, 0.5632], ["Si", 0.0001, 0.3328, 0.5626], ["C", 0.1667, 0.5, 0.5484], ["C", 0.3333, 0.8333, 0.5484], ["C", 0.1667, 1.0, 0.5484], ["C", 0.3333, 0.3333, 0.5484], ["C", 0.5, 0.6667, 0.5484], ["C", 0.5, 0.1667, 0.5484], ["C", 0.6667, 0.5, 0.5484], ["C", 0.8333, 0.8333, 0.5484], ["C", 0.6667, 1.0, 0.5484], ["C", 0.8333, 0.3333, 0.5484], ["C", 0.0, 0.6667, 0.5484], ["C", 0.0, 0.1667, 0.5484], ["Si", 0.1667, 0.5, 0.5056], ["Si", 0.3333, 0.8333, 0.5056], ["Si", 0.1667, 1.0, 0.5056], ["Si", 0.3333, 0.3333, 0.5056], ["Si", 0.5, 0.6667, 0.5056], ["Si", 0.5, 0.1667, 0.5056], ["Si", 0.6667, 0.5, 0.5056], ["Si", 0.8333, 0.8333, 0.5056], ["Si", 0.6667, 1.0, 0.5056], ["Si", 0.8333, 0.3333, 0.5056], ["Si", 0.0, 0.6667, 0.5056], ["Si", 0.0, 0.1667, 0.5056], ["C", 0.1667, 0.6667, 0.4913], ["C", 0.3333, 0.0, 0.4913], ["C", 0.1667, 0.1667, 0.4913], ["C", 0.3333, 0.5, 0.4913], ["C", 0.5, 0.8333, 0.4913], ["C", 0.5, 0.3333, 0.4913], ["C", 0.6667, 0.6667, 0.4913], ["C", 0.8333, 0.0, 0.4913], ["C", 0.6667, 0.1667, 0.4913], ["C", 0.8333, 0.5, 0.4913], ["C", 0.0, 0.8333, 0.4913], ["C", 0.0, 0.3333, 0.4913], ["Si", 0.1667, 0.6667, 0.4487], ["Si", 0.3333, 0.0, 0.4487], ["Si", 0.1667, 0.1667, 0.4487], ["Si", 0.3333, 0.5, 0.4487], ["Si", 0.5, 0.8333, 0.4487], ["Si", 0.5, 0.3333, 0.4487], ["Si", 0.6667, 0.6667, 0.4487], ["Si", 0.8333, 0.0, 0.4487], ["Si", 0.6667, 0.1667, 0.4487], ["Si", 0.8333, 0.5, 0.4487], ["Si", 0.0, 0.8333, 0.4487], ["Si", 0.0, 0.3333, 0.4487], ["C", 1.0, 0.5, 0.4346], ["C", 0.1667, 0.8333, 0.4346], ["C", 0.0, 0.0, 0.4346], ["C", 0.1667, 0.3333, 0.4346], ["C", 0.3333, 0.6667, 0.4346], ["C", 0.3333, 0.1667, 0.4346], ["C", 0.5, 0.5, 0.4346], ["C", 0.6667, 0.8333, 0.4346], ["C", 0.5, 1.0, 0.4346], ["C", 0.6667, 0.3333, 0.4346], ["C", 0.8333, 0.6667, 0.4346], ["C", 0.8333, 0.1667, 0.4346], ["Si", 1.0, 0.5, 0.3918], ["Si", 0.1667, 0.8333, 0.3918], ["Si", 0.0, 0.0, 0.3918], ["Si", 0.1667, 0.3333, 0.3918], ["Si", 0.3333, 0.6667, 0.3918], ["Si", 0.3333, 0.1667, 0.3918], ["Si", 0.5, 0.5, 0.3918], ["Si", 0.6667, 0.8333, 0.3918], ["Si", 0.5, 1.0, 0.3918], ["Si", 0.6667, 0.3333, 0.3918], ["Si", 0.8333, 0.6667, 0.3918], ["Si", 0.8333, 0.1667, 0.3918], ["C", 0.1667, 0.6667, 0.3775], ["C", 0.3333, 0.0, 0.3775], ["C", 0.1667, 0.1667, 0.3775], ["C", 0.3333, 0.5, 0.3775], ["C", 0.5, 0.8333, 0.3775], ["C", 0.5, 0.3333, 0.3775], ["C", 0.6667, 0.6667, 0.3775], ["C", 0.8333, 0.0, 0.3775], ["C", 0.6667, 0.1667, 0.3775], ["C", 0.8333, 0.5, 0.3775], ["C", 0.0, 0.8333, 0.3775], ["C", 0.0, 0.3333, 0.3775], ["H", 0.1667, 0.6667, 0.3533], ["H", 0.3333, 0.0, 0.3533], ["H", 0.1667, 0.1667, 0.3533], ["H", 0.3333, 0.5, 0.3533], ["H", 0.5, 0.8333, 0.3533], ["H", 0.5, 0.3333, 0.3533], ["H", 0.6667, 0.6667, 0.3533], ["H", 0.8333, 0.0, 0.3533], ["H", 0.6667, 0.1667, 0.3533], ["H", 0.8333, 0.5, 0.3533], ["H", 0.0, 0.8333, 0.3533], ["H", 0.0, 0.3333, 0.3533], ["Si", 0.0021, 0.5048, 0.9996], ["Si", 0.1705, 0.8397, 0.9993], ["Si", 0.0016, 0.0059, 0.9992], ["Si", 0.1716, 0.3406, 0.9993], ["Si", 0.3362, 0.6751, 0.9995], ["Si", 0.335, 0.1708, 0.0002], ["Si", 0.5076, 0.5118, 0.0004], ["Si", 0.6646, 0.8393, 0.0012], ["Si", 0.5029, 0.0058, 0.999], ["Si", 0.6652, 0.3382, 0.9988], ["Si", 0.8368, 0.6718, 0.0005], ["Si", 0.8375, 0.1718, 0.9989], ["C", 0.1677, 0.6717, 0.0137], ["C", 0.3355, 0.0046, 0.0139], ["C", 0.1677, 0.1715, 0.0135], ["C", 0.3362, 0.507, 0.0135], ["C", 0.4991, 0.8386, 0.0148], ["C", 0.5004, 0.3386, 0.014], ["C", 0.6725, 0.6749, 0.015], ["C", 0.8361, 0.0055, 0.0139], ["C", 0.6701, 0.1721, 0.013], ["C", 0.8346, 0.5033, 0.0137], ["C", 0.004, 0.84, 0.0136], ["C", 0.0037, 0.3386, 0.0135], ["Si", 0.1668, 0.6676, 0.0566], ["Si", 0.3338, 0.0005, 0.0567], ["Si", 0.1666, 0.1675, 0.0566], ["Si", 0.3337, 0.5012, 0.0566], ["Si", 0.4994, 0.8341, 0.057], ["Si", 0.5001, 0.334, 0.0567], ["Si", 0.6677, 0.6679, 0.0572], ["Si", 0.834, 0.0011, 0.0567], ["Si", 0.6673, 0.1675, 0.0562], ["Si", 0.8333, 0.5002, 0.0566], ["Si", 0.0008, 0.8347, 0.0567], ["Si", 0.0006, 0.3342, 0.0565], ["C", 0.1667, 0.5, 0.071], ["C", 0.3333, 0.8333, 0.071], ["C", 0.1667, 1.0, 0.071], ["C", 0.3333, 0.3333, 0.071], ["C", 0.5, 0.6667, 0.071], ["C", 0.5, 0.1667, 0.071], ["C", 0.6667, 0.5, 0.071], ["C", 0.8333, 0.8333, 0.071], ["C", 0.6667, 1.0, 0.071], ["C", 0.8333, 0.3333, 0.071], ["C", 0.0, 0.6667, 0.071], ["C", 0.0, 0.1667, 0.071], ["Si", 0.1667, 0.5, 0.1138], ["Si", 0.3333, 0.8333, 0.1138], ["Si", 0.1667, 1.0, 0.1138], ["Si", 0.3333, 0.3333, 0.1138], ["Si", 0.5, 0.6667, 0.1138], ["Si", 0.5, 0.1667, 0.1138], ["Si", 0.6667, 0.5, 0.1138], ["Si", 0.8333, 0.8333, 0.1138], ["Si", 0.6667, 1.0, 0.1138], ["Si", 0.8333, 0.3333, 0.1138], ["Si", 0.0, 0.6667, 0.1138], ["Si", 0.0, 0.1667, 0.1138], ["C", 0.1667, 0.6667, 0.1281], ["C", 0.3333, 0.0, 0.1281], ["C", 0.1667, 0.1667, 0.1281], ["C", 0.3333, 0.5, 0.1281], ["C", 0.5, 0.8333, 0.1281], ["C", 0.5, 0.3333, 0.1281], ["C", 0.6667, 0.6667, 0.1281], ["C", 0.8333, 0.0, 0.1281], ["C", 0.6667, 0.1667, 0.1281], ["C", 0.8333, 0.5, 0.1281], ["C", 0.0, 0.8333, 0.1281], ["C", 0.0, 0.3333, 0.1281], ["Si", 0.1667, 0.6667, 0.1707], ["Si", 0.3333, 0.0, 0.1707], ["Si", 0.1667, 0.1667, 0.1707], ["Si", 0.3333, 0.5, 0.1707], ["Si", 0.5, 0.8333, 0.1707], ["Si", 0.5, 0.3333, 0.1707], ["Si", 0.6667, 0.6667, 0.1707], ["Si", 0.8333, 0.0, 0.1707], ["Si", 0.6667, 0.1667, 0.1707], ["Si", 0.8333, 0.5, 0.1707], ["Si", 0.0, 0.8333, 0.1707], ["Si", 0.0, 0.3333, 0.1707], ["C", 1.0, 0.5, 0.1848], ["C", 0.1667, 0.8333, 0.1848], ["C", 0.0, 0.0, 0.1848], ["C", 0.1667, 0.3333, 0.1848], ["C", 0.3333, 0.6667, 0.1848], ["C", 0.3333, 0.1667, 0.1848], ["C", 0.5, 0.5, 0.1848], ["C", 0.6667, 0.8333, 0.1848], ["C", 0.5, 1.0, 0.1848], ["C", 0.6667, 0.3333, 0.1848], ["C", 0.8333, 0.6667, 0.1848], ["C", 0.8333, 0.1667, 0.1848], ["Si", 1.0, 0.5, 0.2276], ["Si", 0.1667, 0.8333, 0.2276], ["Si", 0.0, 0.0, 0.2276], ["Si", 0.1667, 0.3333, 0.2276], ["Si", 0.3333, 0.6667, 0.2276], ["Si", 0.3333, 0.1667, 0.2276], ["Si", 0.5, 0.5, 0.2276], ["Si", 0.6667, 0.8333, 0.2276], ["Si", 0.5, 1.0, 0.2276], ["Si", 0.6667, 0.3333, 0.2276], ["Si", 0.8333, 0.6667, 0.2276], ["Si", 0.8333, 0.1667, 0.2276], ["C", 0.1667, 0.6667, 0.2419], ["C", 0.3333, 0.0, 0.2419], ["C", 0.1667, 0.1667, 0.2419], ["C", 0.3333, 0.5, 0.2419], ["C", 0.5, 0.8333, 0.2419], ["C", 0.5, 0.3333, 0.2419], ["C", 0.6667, 0.6667, 0.2419], ["C", 0.8333, 0.0, 0.2419], ["C", 0.6667, 0.1667, 0.2419], ["C", 0.8333, 0.5, 0.2419], ["C", 0.0, 0.8333, 0.2419], ["C", 0.0, 0.3333, 0.2419], ["H", 0.1667, 0.6667, 0.2661], ["H", 0.3333, 0.0, 0.2661], ["H", 0.1667, 0.1667, 0.2661], ["H", 0.3333, 0.5, 0.2661], ["H", 0.5, 0.8333, 0.2661], ["H", 0.5, 0.3333, 0.2661], ["H", 0.6667, 0.6667, 0.2661], ["H", 0.8333, 0.0, 0.2661], ["H", 0.6667, 0.1667, 0.2661], ["H", 0.8333, 0.5, 0.2661], ["H", 0.0, 0.8333, 0.2661], ["H", 0.0, 0.3333, 0.2661], ["O", 0.9282, 0.7203, 0.8526], ["O", 0.8709, 0.5075, 0.9048], ["Sc", 0.2908, 0.3733, 0.7434], ["Y", 0.4996, 0.4523, 0.8095], ["Sc", 0.5009, 0.6788, 0.7602], ["O", 0.3444, 0.5115, 0.9061], ["O", 0.2973, 0.0186, 0.7788], ["Y", 0.897, 0.8984, 0.8695], ["Y", 0.8085, 0.9053, 0.799], ["O", 0.4535, 0.5391, 0.8492], ["O", 0.8336, 0.6778, 0.6588], ["O", 0.3255, 0.1658, 0.9629], ["Sc", 0.1537, 0.8192, 0.8739], ["Sc", 0.0464, 0.492, 0.8706], ["O", 0.3286, 0.5732, 0.7282], ["Y", 0.4345, 0.1844, 0.7455], ["O", 0.149, 0.2069, 0.7753], ["Sc", 0.3805, 0.8615, 0.9317], ["O", 0.1013, 0.2497, 0.7162], ["Sc", 0.9967, 0.6651, 0.9347], ["O", 0.5232, 0.531, 0.9642], ["O", 0.8146, 0.1161, 0.7887], ["O", 0.4915, 0.3513, 0.8902], ["O", 0.623, 0.6704, 0.7222], ["O", 0.5997, 0.3443, 0.8336], ["Y", 0.7269, 0.2543, 0.8117], ["O", 0.6649, 0.827, 0.6579], ["O", 0.0377, 0.3915, 0.7703], ["O", 0.1748, 0.6914, 0.8433], ["O", 0.9937, 0.4891, 0.717], ["O", 0.5572, 0.05, 0.8366], ["Sc", 0.1661, 0.0626, 0.8094], ["O", 0.3724, 0.31, 0.7095], ["O", 0.3343, 0.514, 0.7856], ["O", 0.998, 0.4989, 0.6552], ["O", 0.2517, 0.9779, 0.8417], ["Sc", 0.2856, 0.3604, 0.8696], ["O", 0.9888, 0.033, 0.8309], ["O", 0.0152, 0.8444, 0.909], ["Sc", 0.9671, 0.1774, 0.7527], ["O", 0.8146, 0.4928, 0.7771], ["O", 0.3418, 0.1605, 0.6573], ["O", 0.007, 0.5097, 0.9619], ["O", 0.2043, 0.0226, 0.7158], ["O", 0.6907, 0.8621, 0.8493], ["O", 0.1617, 0.8303, 0.6564], ["Sc", 0.1165, 0.8662, 0.7496], ["O", 0.1663, 0.319, 0.6569], ["Y", 0.4696, 0.6674, 0.686], ["Y", 0.4091, 0.3627, 0.9339], ["O", 0.5851, 0.9057, 0.71], ["O", 0.8506, 0.6799, 0.9632], ["Y", 0.4553, 0.1536, 0.8668], ["O", 0.329, 0.683, 0.962], ["O", 0.0017, 0.0036, 0.6607], ["O", 0.1305, 0.3879, 0.8495], ["O", 0.1848, 0.1852, 0.9083], ["O", 0.8544, 0.1801, 0.9617], ["O", 0.6938, 0.4275, 0.7179], ["O", 0.9148, 0.7452, 0.725], ["Sc", 0.6624, 0.0107, 0.8747], ["O", 0.1674, 0.6721, 0.9078], ["O", 0.6993, 0.6845, 0.8951], ["Sc", 0.6454, 0.0835, 0.6834], ["O", 0.6692, 0.3083, 0.6562], ["O", 0.8266, 0.1588, 0.6563], ["Sc", 0.7234, 0.5881, 0.7477], ["Sc", 0.5433, 0.35, 0.6825], ["Y", 0.8159, 0.8589, 0.6985], ["Sc", 0.1925, 0.5165, 0.9339], ["Sc", 0.6577, 0.0189, 0.7499], ["O", 0.0176, 0.3545, 0.9099], ["O", 0.1723, 0.8428, 0.9612], ["Sc", 0.1891, 0.1667, 0.6855], ["O", 0.4832, 0.3978, 0.7619], ["O", 0.1778, 0.3458, 0.9613], ["Sc", 0.1617, 0.5923, 0.7453], ["O", 0.6565, 0.1843, 0.8911], ["O", 0.4976, 0.003, 0.9623], ["Y", 0.9931, 0.6568, 0.687], ["O", 0.0022, 0.0087, 0.9608], ["O", 0.2901, 0.2668, 0.829], ["O", 0.6289, 0.1907, 0.7653], ["O", 0.5153, 0.8562, 0.7775], ["Y", 0.9803, 0.6456, 0.8102], ["O", 0.3168, 0.66, 0.6556], ["O", 0.5053, 0.4973, 0.658], ["Y", 0.3545, 0.8804, 0.8088], ["Sc", 0.1546, 0.3622, 0.8054], ["Y", 0.7838, 0.2993, 0.9303], ["Sc", 0.5232, 0.6835, 0.8802], ["Y", 0.9973, 0.3313, 0.684], ["O", 0.6579, 0.3405, 0.9621], ["Sc", 0.1823, 0.0147, 0.9325], ["O", 0.4784, 0.9788, 0.655], ["O", 0.1645, 0.7236, 0.7779], ["O", 0.3139, 0.9801, 0.9038], ["Y", 0.7269, 0.5074, 0.8715], ["O", 0.2013, 0.7742, 0.7172], ["O", 0.654, 0.8435, 0.9651], ["Sc", 0.81, 0.3638, 0.7422], ["O", 0.6576, 0.6707, 0.7855], ["O", 0.8289, 0.962, 0.7455], ["O", 0.5027, 0.1245, 0.7049], ["O", 0.9972, 0.857, 0.7878], ["Sc", 0.0061, 0.1784, 0.93], ["O", 0.8112, 0.1929, 0.7198], ["O", 0.8419, 0.0175, 0.9044], ["Sc", 0.3146, 0.9475, 0.6878], ["O", 0.8887, 0.4399, 0.8406], ["O", 0.505, 0.8519, 0.8977], ["Y", 0.7874, 0.8153, 0.9365]]}, "structure_after_r2scan": {"lattice_angstrom": [[9.228, 5.328, 0.0], [-9.228, 5.328, 0.0], [0.0, 0.0, 44.243]], "sites_fractional": [["Si", 0.9982, 0.4979, 0.6182], ["Si", 0.1635, 0.8305, 0.619], ["Si", 0.9984, 0.9973, 0.6222], ["Si", 0.1672, 0.3294, 0.6197], ["Si", 0.3274, 0.6627, 0.6193], ["Si", 0.3341, 0.1629, 0.6194], ["Si", 0.4995, 0.4977, 0.6203], ["Si", 0.6644, 0.8293, 0.6206], ["Si", 0.4939, 0.9923, 0.6179], ["Si", 0.6675, 0.3272, 0.6193], ["Si", 0.8307, 0.6661, 0.6214], ["Si", 0.83, 0.1613, 0.6187], ["C", 0.1637, 0.6649, 0.6046], ["C", 0.3302, 0.9965, 0.6047], ["C", 0.1656, 0.1622, 0.6062], ["C", 0.3323, 0.4969, 0.6058], ["C", 0.4981, 0.8282, 0.6053], ["C", 0.5003, 0.331, 0.606], ["C", 0.6651, 0.6642, 0.6061], ["C", 0.8324, 0.9958, 0.6064], ["C", 0.6638, 0.1605, 0.6047], ["C", 0.831, 0.4987, 0.6058], ["C", 0.9972, 0.8319, 0.6063], ["C", 0.999, 0.3297, 0.6056], ["Si", 0.1662, 0.6666, 0.5623], ["Si", 0.3325, 0.9994, 0.5623], ["Si", 0.1661, 0.1653, 0.563], ["Si", 0.3333, 0.4994, 0.5629], ["Si", 0.5, 0.8321, 0.5626], ["Si", 0.5, 0.3332, 0.5629], ["Si", 0.6665, 0.6663, 0.5631], ["Si", 0.8333, 0.9988, 0.5631], ["Si", 0.6661, 0.1655, 0.5623], ["Si", 0.8327, 0.5003, 0.5629], ["Si", 0.9991, 0.8333, 0.5631], ["Si", 1.0, 0.3326, 0.5626], ["C", 0.1667, 0.5, 0.5484], ["C", 0.3333, 0.8333, 0.5484], ["C", 0.1667, 1.0, 0.5484], ["C", 0.3333, 0.3333, 0.5484], ["C", 0.5, 0.6667, 0.5484], ["C", 0.5, 0.1667, 0.5484], ["C", 0.6667, 0.5, 0.5484], ["C", 0.8333, 0.8333, 0.5484], ["C", 0.6667, 1.0, 0.5484], ["C", 0.8333, 0.3333, 0.5484], ["C", 0.0, 0.6667, 0.5484], ["C", 0.0, 0.1667, 0.5484], ["Si", 0.1667, 0.5, 0.5056], ["Si", 0.3333, 0.8333, 0.5056], ["Si", 0.1667, 1.0, 0.5056], ["Si", 0.3333, 0.3333, 0.5056], ["Si", 0.5, 0.6667, 0.5056], ["Si", 0.5, 0.1667, 0.5056], ["Si", 0.6667, 0.5, 0.5056], ["Si", 0.8333, 0.8333, 0.5056], ["Si", 0.6667, 1.0, 0.5056], ["Si", 0.8333, 0.3333, 0.5056], ["Si", 0.0, 0.6667, 0.5056], ["Si", 0.0, 0.1667, 0.5056], ["C", 0.1667, 0.6667, 0.4913], ["C", 0.3333, 0.0, 0.4913], ["C", 0.1667, 0.1667, 0.4913], ["C", 0.3333, 0.5, 0.4913], ["C", 0.5, 0.8333, 0.4913], ["C", 0.5, 0.3333, 0.4913], ["C", 0.6667, 0.6667, 0.4913], ["C", 0.8333, 0.0, 0.4913], ["C", 0.6667, 0.1667, 0.4913], ["C", 0.8333, 0.5, 0.4913], ["C", 0.0, 0.8333, 0.4913], ["C", 0.0, 0.3333, 0.4913], ["Si", 0.1667, 0.6667, 0.4487], ["Si", 0.3333, 0.0, 0.4487], ["Si", 0.1667, 0.1667, 0.4487], ["Si", 0.3333, 0.5, 0.4487], ["Si", 0.5, 0.8333, 0.4487], ["Si", 0.5, 0.3333, 0.4487], ["Si", 0.6667, 0.6667, 0.4487], ["Si", 0.8333, 0.0, 0.4487], ["Si", 0.6667, 0.1667, 0.4487], ["Si", 0.8333, 0.5, 0.4487], ["Si", 0.0, 0.8333, 0.4487], ["Si", 0.0, 0.3333, 0.4487], ["C", 1.0, 0.5, 0.4346], ["C", 0.1667, 0.8333, 0.4346], ["C", 0.0, 0.0, 0.4346], ["C", 0.1667, 0.3333, 0.4346], ["C", 0.3333, 0.6667, 0.4346], ["C", 0.3333, 0.1667, 0.4346], ["C", 0.5, 0.5, 0.4346], ["C", 0.6667, 0.8333, 0.4346], ["C", 0.5, 1.0, 0.4346], ["C", 0.6667, 0.3333, 0.4346], ["C", 0.8333, 0.6667, 0.4346], ["C", 0.8333, 0.1667, 0.4346], ["Si", 1.0, 0.5, 0.3918], ["Si", 0.1667, 0.8333, 0.3918], ["Si", 0.0, 0.0, 0.3918], ["Si", 0.1667, 0.3333, 0.3918], ["Si", 0.3333, 0.6667, 0.3918], ["Si", 0.3333, 0.1667, 0.3918], ["Si", 0.5, 0.5, 0.3918], ["Si", 0.6667, 0.8333, 0.3918], ["Si", 0.5, 1.0, 0.3918], ["Si", 0.6667, 0.3333, 0.3918], ["Si", 0.8333, 0.6667, 0.3918], ["Si", 0.8333, 0.1667, 0.3918], ["C", 0.1667, 0.6667, 0.3775], ["C", 0.3333, 0.0, 0.3775], ["C", 0.1667, 0.1667, 0.3775], ["C", 0.3333, 0.5, 0.3775], ["C", 0.5, 0.8333, 0.3775], ["C", 0.5, 0.3333, 0.3775], ["C", 0.6667, 0.6667, 0.3775], ["C", 0.8333, 0.0, 0.3775], ["C", 0.6667, 0.1667, 0.3775], ["C", 0.8333, 0.5, 0.3775], ["C", 0.0, 0.8333, 0.3775], ["C", 0.0, 0.3333, 0.3775], ["H", 0.1667, 0.6667, 0.3533], ["H", 0.3333, 0.0, 0.3533], ["H", 0.1667, 0.1667, 0.3533], ["H", 0.3333, 0.5, 0.3533], ["H", 0.5, 0.8333, 0.3533], ["H", 0.5, 0.3333, 0.3533], ["H", 0.6667, 0.6667, 0.3533], ["H", 0.8333, 0.0, 0.3533], ["H", 0.6667, 0.1667, 0.3533], ["H", 0.8333, 0.5, 0.3533], ["H", 0.0, 0.8333, 0.3533], ["H", 0.0, 0.3333, 0.3533], ["Si", 0.001, 0.5013, 0.9998], ["Si", 0.1695, 0.8363, 0.9994], ["Si", 0.0005, 0.0024, 0.9994], ["Si", 0.1705, 0.337, 0.9995], ["Si", 0.3349, 0.6715, 0.9996], ["Si", 0.3335, 0.1673, 0.0003], ["Si", 0.5067, 0.5101, 0.0002], ["Si", 0.6642, 0.8376, 0.0011], ["Si", 0.5018, 0.0029, 0.9989], ["Si", 0.6638, 0.3357, 0.9987], ["Si", 0.8362, 0.6685, 0.0007], ["Si", 0.837, 0.169, 0.9991], ["C", 0.1668, 0.6689, 0.0137], ["C", 0.3349, 0.0019, 0.0138], ["C", 0.1668, 0.1687, 0.0136], ["C", 0.3355, 0.5044, 0.0135], ["C", 0.4983, 0.8361, 0.0147], ["C", 0.4993, 0.3365, 0.0137], ["C", 0.6719, 0.6728, 0.0148], ["C", 0.8354, 0.0031, 0.014], ["C", 0.6691, 0.1698, 0.0128], ["C", 0.8336, 0.5003, 0.0137], ["C", 0.0032, 0.8371, 0.0136], ["C", 0.0031, 0.336, 0.0136], ["Si", 0.1666, 0.6671, 0.0566], ["Si", 0.3336, 0.9999, 0.0567], ["Si", 0.1663, 0.1669, 0.0567], ["Si", 0.3335, 0.5007, 0.0566], ["Si", 0.4992, 0.8336, 0.057], ["Si", 0.4998, 0.3337, 0.0566], ["Si", 0.6677, 0.6676, 0.0571], ["Si", 0.8339, 0.0006, 0.0567], ["Si", 0.667, 0.167, 0.0561], ["Si", 0.8331, 0.4995, 0.0566], ["Si", 0.0007, 0.8342, 0.0567], ["Si", 0.0005, 0.3337, 0.0566], ["C", 0.1667, 0.5, 0.071], ["C", 0.3333, 0.8333, 0.071], ["C", 0.1667, 1.0, 0.071], ["C", 0.3333, 0.3333, 0.071], ["C", 0.5, 0.6667, 0.071], ["C", 0.5, 0.1667, 0.071], ["C", 0.6667, 0.5, 0.071], ["C", 0.8333, 0.8333, 0.071], ["C", 0.6667, 1.0, 0.071], ["C", 0.8333, 0.3333, 0.071], ["C", 0.0, 0.6667, 0.071], ["C", 0.0, 0.1667, 0.071], ["Si", 0.1667, 0.5, 0.1138], ["Si", 0.3333, 0.8333, 0.1138], ["Si", 0.1667, 1.0, 0.1138], ["Si", 0.3333, 0.3333, 0.1138], ["Si", 0.5, 0.6667, 0.1138], ["Si", 0.5, 0.1667, 0.1138], ["Si", 0.6667, 0.5, 0.1138], ["Si", 0.8333, 0.8333, 0.1138], ["Si", 0.6667, 1.0, 0.1138], ["Si", 0.8333, 0.3333, 0.1138], ["Si", 0.0, 0.6667, 0.1138], ["Si", 0.0, 0.1667, 0.1138], ["C", 0.1667, 0.6667, 0.1281], ["C", 0.3333, 0.0, 0.1281], ["C", 0.1667, 0.1667, 0.1281], ["C", 0.3333, 0.5, 0.1281], ["C", 0.5, 0.8333, 0.1281], ["C", 0.5, 0.3333, 0.1281], ["C", 0.6667, 0.6667, 0.1281], ["C", 0.8333, 0.0, 0.1281], ["C", 0.6667, 0.1667, 0.1281], ["C", 0.8333, 0.5, 0.1281], ["C", 0.0, 0.8333, 0.1281], ["C", 0.0, 0.3333, 0.1281], ["Si", 0.1667, 0.6667, 0.1707], ["Si", 0.3333, 0.0, 0.1707], ["Si", 0.1667, 0.1667, 0.1707], ["Si", 0.3333, 0.5, 0.1707], ["Si", 0.5, 0.8333, 0.1707], ["Si", 0.5, 0.3333, 0.1707], ["Si", 0.6667, 0.6667, 0.1707], ["Si", 0.8333, 0.0, 0.1707], ["Si", 0.6667, 0.1667, 0.1707], ["Si", 0.8333, 0.5, 0.1707], ["Si", 0.0, 0.8333, 0.1707], ["Si", 0.0, 0.3333, 0.1707], ["C", 1.0, 0.5, 0.1848], ["C", 0.1667, 0.8333, 0.1848], ["C", 0.0, 0.0, 0.1848], ["C", 0.1667, 0.3333, 0.1848], ["C", 0.3333, 0.6667, 0.1848], ["C", 0.3333, 0.1667, 0.1848], ["C", 0.5, 0.5, 0.1848], ["C", 0.6667, 0.8333, 0.1848], ["C", 0.5, 1.0, 0.1848], ["C", 0.6667, 0.3333, 0.1848], ["C", 0.8333, 0.6667, 0.1848], ["C", 0.8333, 0.1667, 0.1848], ["Si", 1.0, 0.5, 0.2276], ["Si", 0.1667, 0.8333, 0.2276], ["Si", 0.0, 0.0, 0.2276], ["Si", 0.1667, 0.3333, 0.2276], ["Si", 0.3333, 0.6667, 0.2276], ["Si", 0.3333, 0.1667, 0.2276], ["Si", 0.5, 0.5, 0.2276], ["Si", 0.6667, 0.8333, 0.2276], ["Si", 0.5, 1.0, 0.2276], ["Si", 0.6667, 0.3333, 0.2276], ["Si", 0.8333, 0.6667, 0.2276], ["Si", 0.8333, 0.1667, 0.2276], ["C", 0.1667, 0.6667, 0.2419], ["C", 0.3333, 0.0, 0.2419], ["C", 0.1667, 0.1667, 0.2419], ["C", 0.3333, 0.5, 0.2419], ["C", 0.5, 0.8333, 0.2419], ["C", 0.5, 0.3333, 0.2419], ["C", 0.6667, 0.6667, 0.2419], ["C", 0.8333, 0.0, 0.2419], ["C", 0.6667, 0.1667, 0.2419], ["C", 0.8333, 0.5, 0.2419], ["C", 0.0, 0.8333, 0.2419], ["C", 0.0, 0.3333, 0.2419], ["H", 0.1667, 0.6667, 0.2661], ["H", 0.3333, 0.0, 0.2661], ["H", 0.1667, 0.1667, 0.2661], ["H", 0.3333, 0.5, 0.2661], ["H", 0.5, 0.8333, 0.2661], ["H", 0.5, 0.3333, 0.2661], ["H", 0.6667, 0.6667, 0.2661], ["H", 0.8333, 0.0, 0.2661], ["H", 0.6667, 0.1667, 0.2661], ["H", 0.8333, 0.5, 0.2661], ["H", 0.0, 0.8333, 0.2661], ["H", 0.0, 0.3333, 0.2661], ["O", 0.9219, 0.709, 0.8528], ["O", 0.8675, 0.4983, 0.9048], ["Sc", 0.2834, 0.3656, 0.7436], ["Y", 0.4977, 0.4416, 0.8096], ["Sc", 0.4968, 0.6685, 0.7613], ["O", 0.3431, 0.5013, 0.9064], ["O", 0.2949, 0.0104, 0.7789], ["Y", 0.8939, 0.8887, 0.87], ["Y", 0.8032, 0.8983, 0.7996], ["O", 0.4609, 0.5271, 0.8504], ["O", 0.8353, 0.6772, 0.6587], ["O", 0.3229, 0.1596, 0.963], ["Sc", 0.1501, 0.8098, 0.8744], ["Sc", 0.0423, 0.4819, 0.8709], ["O", 0.3257, 0.5671, 0.7289], ["Y", 0.4285, 0.1791, 0.7453], ["O", 0.1451, 0.1953, 0.7752], ["Sc", 0.3782, 0.8537, 0.9324], ["O", 0.0961, 0.2423, 0.7161], ["Sc", 0.9938, 0.6562, 0.9351], ["O", 0.5218, 0.5302, 0.964], ["O", 0.8118, 0.1094, 0.7886], ["O", 0.4883, 0.3371, 0.8909], ["O", 0.6225, 0.6704, 0.7225], ["O", 0.5957, 0.3319, 0.8339], ["Y", 0.7221, 0.2435, 0.8116], ["O", 0.6636, 0.8255, 0.6582], ["O", 0.0438, 0.3851, 0.77], ["O", 0.1699, 0.6822, 0.8434], ["O", 0.9892, 0.4848, 0.7172], ["O", 0.554, 0.0385, 0.8368], ["Sc", 0.1613, 0.0521, 0.8095], ["O", 0.368, 0.3077, 0.7095], ["O", 0.3338, 0.5054, 0.787], ["O", 0.9973, 0.4967, 0.6552], ["O", 0.2483, 0.969, 0.8419], ["Sc", 0.2844, 0.3479, 0.8706], ["O", 0.9847, 0.0248, 0.8312], ["O", 0.0131, 0.8359, 0.9091], ["Sc", 0.963, 0.1699, 0.7527], ["O", 0.8114, 0.4864, 0.7767], ["O", 0.3405, 0.161, 0.6571], ["O", 0.0044, 0.5023, 0.962], ["O", 0.2042, 0.0192, 0.7157], ["O", 0.6888, 0.8525, 0.8496], ["O", 0.1623, 0.831, 0.6563], ["Sc", 0.1156, 0.861, 0.7497], ["O", 0.1641, 0.3176, 0.6569], ["Y", 0.4675, 0.6658, 0.6864], ["Y", 0.4115, 0.3563, 0.9349], ["O", 0.5693, 0.9038, 0.7098], ["O", 0.8498, 0.6741, 0.9634], ["Y", 0.4547, 0.1411, 0.8674], ["O", 0.3263, 0.6761, 0.962], ["O", 0.0006, 0.0024, 0.6603], ["O", 0.1358, 0.385, 0.8504], ["O", 0.1831, 0.1775, 0.9084], ["O", 0.8535, 0.1754, 0.9619], ["O", 0.689, 0.4255, 0.7178], ["O", 0.9149, 0.7414, 0.7248], ["Sc", 0.661, 1.0, 0.8754], ["O", 0.1639, 0.6625, 0.9078], ["O", 0.6963, 0.6746, 0.8959], ["Sc", 0.6437, 0.0846, 0.6835], ["O", 0.6684, 0.3108, 0.6561], ["O", 0.8242, 0.158, 0.6562], ["Sc", 0.7237, 0.5873, 0.7476], ["Sc", 0.5389, 0.3471, 0.6822], ["Y", 0.8181, 0.8522, 0.6972], ["Sc", 0.1905, 0.5078, 0.9341], ["Sc", 0.6525, 0.0106, 0.7497], ["O", 0.0147, 0.3457, 0.9101], ["O", 0.1708, 0.8363, 0.9612], ["Sc", 0.187, 0.1641, 0.6849], ["O", 0.4782, 0.3925, 0.7617], ["O", 0.1766, 0.3396, 0.9615], ["Sc", 0.1577, 0.5864, 0.7454], ["O", 0.6567, 0.1749, 0.8912], ["O", 0.496, 0.9993, 0.962], ["Y", 0.9952, 0.6552, 0.6864], ["O", 0.0005, 0.0022, 0.9609], ["O", 0.2851, 0.2588, 0.8287], ["O", 0.6237, 0.183, 0.7649], ["O", 0.5119, 0.8473, 0.7778], ["Y", 0.9755, 0.6363, 0.8105], ["O", 0.317, 0.6597, 0.6558], ["O", 0.503, 0.4968, 0.6579], ["Y", 0.3502, 0.8707, 0.809], ["Sc", 0.154, 0.3518, 0.8063], ["Y", 0.7803, 0.291, 0.9309], ["Sc", 0.5198, 0.6725, 0.881], ["Y", 0.9951, 0.3282, 0.6838], ["O", 0.655, 0.3374, 0.9619], ["Sc", 0.1803, 0.0071, 0.933], ["O", 0.479, 0.9807, 0.6549], ["O", 0.1596, 0.7161, 0.7781], ["O", 0.3104, 0.97, 0.904], ["Y", 0.7205, 0.4965, 0.872], ["O", 0.201, 0.7705, 0.7174], ["O", 0.6557, 0.8437, 0.965], ["Sc", 0.8016, 0.3581, 0.7414], ["O", 0.6562, 0.6629, 0.7859], ["O", 0.8216, 0.9552, 0.7448], ["O", 0.501, 0.1298, 0.7039], ["O", 0.9935, 0.8498, 0.788], ["Sc", 0.0037, 0.1703, 0.9306], ["O", 0.8074, 0.1881, 0.7198], ["O", 0.8397, 0.0084, 0.9046], ["Sc", 0.3159, 0.945, 0.6877], ["O", 0.8871, 0.4284, 0.84], ["O", 0.501, 0.8421, 0.8979], ["Y", 0.7841, 0.8066, 0.9372]]}, "definitions": "The barrier for holes is the channel's valence edge less the insulator's, and that for electrons is the insulator's conduction edge less the channel's. By our own rule, the glass's valence edge passes over one filled level for every 20 anions, which in oxides usually puts it 0.2 to 0.7 eV under the highest, and with nitrogen can put it further. Its conduction edge passes over up to as many empty levels that are spread over fewer than ten atoms.", "run_times": ["r²SCAN and HSE06 on the channel's crystal (8 atoms): 8 s on 16 vCPUs (Intel Xeon).", "melt, quench and vibrations of the glass with PET-MAD, 6 runs (100 atoms): 2,386 to 2,491 s each on 4 vCPUs (AMD EPYC).", "r²SCAN relaxation of the glass in the DFT code, 6 runs (100 atoms): 140 to 402 s each on 16 vCPUs (AMD EPYC, Intel Xeon).", "levels of the glass in the DFT code, once with HSE06 and twice with dielectric-dependent PBE0, 6 runs (100 atoms): 221 to 456 s each on 16 vCPUs (AMD EPYC, Intel Xeon).", "melt and quench of the insulator on the channel with PET-MAD, 10 runs (280 atoms): 610 to 1,450 s each on 16 vCPUs (AMD EPYC, Intel Xeon).", "r²SCAN relaxation of the stack in the DFT code, 10 runs (376 atoms): 204 to 791 s each on 16 vCPUs (AMD EPYC, Intel Xeon)."]}